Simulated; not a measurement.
{"formula": "CaAtCl", "space_group": "C2/m", "property": "spin–orbit splittings at the band edges", "method": {"name": "r²SCAN with spin–orbit coupling", "program": "dft", "known_error": "In our tests on 11 semiconductors with no atom heavier than tellurium, r²SCAN's split-off energies were typically 5% under the measured ones (in Carrier and Wei, arXiv:cond-mat/0403409), while its gaps are usually too narrow, and its spin splittings have had only one test against measurement (Sakano et al., arXiv:1205.3005)."}, "notes": ["The bands, and so the gap, were made self-consistent with spin–orbit coupling, with no atom moved.", "The crystal has an inversion, which with time reversal keeps every level twofold, so no band's spins are split.", "Coordinates of k are in the reciprocal axes of the conventional cell.", "The remaining notes are on the crystal's structure and ground state.", "Nearly all the compounds of At from which the hull is built are copies of like elements' compounds, so a missing competing phase is likelier than usual.", "Spin–orbit coupling, left out unless a result names it, is strong in At. In our r²SCAN tests it raised four astatides' formation energies by 0.2 eV per At atom, lowered KAtF₄'s by as much, and narrowed the astatides' gaps by up to 0.9 eV.", "The gap in r²SCAN+rVV10 is typically 20 to 30% too narrow, by our tests.", "With spin–orbit coupling a gap in r²SCAN+rVV10 is usually too narrow, so it needn't be nearer the real one than the gap without."], "values": {"r²SCAN_gap_without_the_coupling_eV": 4.04, "r²SCAN_gap_with_the_coupling_eV": 3.38, "valence_top_at": "Γ", "conduction_bottom_at": "near k = (1, 0.45, −0.5)", "valence_spin_splitting_meV": 0, "valence_spin_splitting_coefficient_α_eV_Å": 0, "conduction_spin_splitting_meV": 0, "conduction_spin_splitting_coefficient_α_eV_Å": 0}, "structure": {"cell": {"a": 14.161, "b": 4.359, "c": 7.372, "beta": 110.53}, "sites": [["Ca", "4i", 0.2473, 0, 0.2622], ["At", "4i", 0.1026, 0, 0.8156], ["Cl", "4i", 0.348, 0, 0.6538]], "relaxed_in": "r²SCAN+rVV10", "starting_structure": "a guess, made by putting other elements into another crystal's structure, with its cell estimated from like compounds, by learned potentials and a fit to DFT's volumes"}, "ground_state": {"method": "r²SCAN+rVV10", "program": "dft", "energy_above_hull_meV_per_atom": 24, "magnetic_order": "none"}, "notes_on_the_results": {"notes": ["Without the coupling, neither edge is a threefold level that lies clear of the other bands, so no split-off energy is given.", "The remaining notes are on the crystal's structure and ground state.", "The crystal's relaxation began in space group P-1 with 6 atoms in the primitive cell, and ended within 0.03 Å of the higher symmetry of space group C2/m."]}, "run_times": {"this_property": ["r²SCAN single point, 2 runs (6 atoms): 14 s (48 k-points) and 32 s (200 k-points) on 4 vCPUs (Intel Xeon).", "r²SCAN single point with band energies (6 atoms, 48 k-points, bands at 170 k-points): 5 s on 16 vCPUs (AMD EPYC).", "r²SCAN single point with band energies, 2 runs (6 atoms, 48 k-points): 12 s (bands at 15 k-points) and 23 s (bands at 53 k-points) on 4 vCPUs (Intel Xeon).", "r²SCAN+SOC single point with band energies (6 atoms, 48 k-points, with a search for the band edges over many further k-points): 3.8 min on 16 vCPUs (Intel Xeon).", "Together these used 68 vCPU-minutes."]}}